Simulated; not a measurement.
{"material": "amorphous SiO₂/largely crystalline HfO₂ with an oxide layer of 75% Rb and 25% Y", "family": "dipole layers between amorphous silica and largely crystalline hafnia", "design": {"dopant": "Rb", "codopant": "Y", "share": 25}, "added_cations_1e14_per_cm2": {"Rb": 5.44, "Y": 1.81}, "method": "Learned potentials made this structure. NEP89 quenched the two films, and PET-MAD relaxed them, and then, with every mass set to 25 u, melted the middle of the stack at 5000 K, held it at 3200 K for 4.5 ps, cooled it to 1400 K in 9 ps and then to 100 K, and relaxed it. r²SCAN at 500 eV (PAW, Γ point, dipole correction) then relaxed it for up to 12 steps, towards 0.12 eV/Å. Atoms tagged 0 stayed where the potentials put them, and those tagged 2 moved as one body. The undoped stacks' and crystalline oxides' values were calculated beforehand in the DFT code, with the same PAW files. A threshold shift is the vacuum step of a blank, which is the same stack with a layer of HfO₂, less this stack's.", "check_against_measurements": "This method missed its check: for six elements, differences between mean shifts were 0.32 V off, where 0.25 was allowed and predicting no change gives 0.44. That supports a large change's direction, and not its size. The other quantities are unchecked. No measured shift was compared for Rb. Measured with Y alone, in other stacks: −0.14 V for 0.1 nm of its oxide, and −0.22 V for 0.7 nm (Zheng et al., IEEE Transactions on Electron Devices, 2022).", "limits": "There is no silicon channel, gate metal or fixed charge, and the layer was put at the interface by hand. The potentials have no explicit long-range electrostatics. PET-MAD's energies favour large dipoles more than r²SCAN's do, so it probably exaggerates differences between layers. The slab's free faces can set its gap. The melt's height is fixed by an assumed volume for each oxide, which the added thickness mostly repeats.", "note": "This is one small glass. Its step scatters from glass to glass by 0.6 to 1.2 V, depending on the layer, so only the mean of many is a prediction. A state's shares are as the DFT code divides it among the atoms, and another division would give other shares.", "zero_of_the_shifts": "The blank only adds HfO₂ to HfO₂, which should shift nothing, yet its vacuum step lies 0.26 ± 0.05 V from that of the stack with no layer, for an unknown cause. So the zero of these shifts is unsure by about that much, and those from the blank were mostly more negative than the measured ones.", "threshold_shift_of_all_cells_V": {"mean": -1.668, "standard_error": 0.107, "cells": 122, "mean_from_the_stack_with_no_layer": -1.406}, "r2SCAN": {"vacuum_step_hafnia_less_silica_eV": -1.606, "slab_gap_eV": 3.387, "highest_filled_state_shares": {"O": 0.94, "Si": 0.05, "Hf": 0.0, "Y": 0.0, "Rb": 0.02}, "lowest_empty_state_shares": {"O": 0.4, "Si": 0.0, "Hf": 0.6, "Y": 0.0, "Rb": 0.0}, "threshold_shift_V": 0.035, "largest_force_left_eV_per_angstrom": 0.073, "dopants": {"Rb": {"effective_coordination_number": 5.92, "oxygen_bond_angstrom": 2.922, "share_of_its_oxygens_on_Si": 0.71, "share_of_its_oxygens_on_Hf": 0.42}, "Y": {"effective_coordination_number": 4.38, "oxygen_bond_angstrom": 2.195, "share_of_its_oxygens_on_Si": 0.67, "share_of_its_oxygens_on_Hf": 0.33}}, "Si_O_Si_bridges": 42, "oxygens_on_one_Si": 12, "O_O_bonds": 0}, "structure_from_the_learned_potentials": {"cell_angstrom": [10.5, 10.5, 29.0], "elements": "O Si Si O O Si Si O O Si O O O O O O Si Si O O O O O Si O O O O O Si O O Si Si Si O O O O O Si O Si O O Si O Si O O O O O O Si Si Si O Si O Si O O O O O Si Si Si O O O O O O O Hf O O Hf Hf O Hf O Hf O O Hf O O O Hf O O Hf O Hf O O Hf O O O O Hf O O O Hf Hf O O O Hf O Hf O Hf O O O Hf O Hf O Hf O O O Hf O O Hf O O Hf O Hf O O O Hf O O Y Rb O O Rb Rb Rb Rb Rb O O Y O O", "tags": "01110110100100100000110011110000010110001101001101000110001101001101100012212112121121211212222111121122221221122221211121122112121112212211212211111111111111", "positions_angstrom": [[3.617, 1.126, 7.41], [1.784, 1.032, 10.882], [8.487, 1.739, 12.03], [8.534, 1.142, 10.495], [2.63, 7.328, 5.584], [9.162, 4.796, 12.082], [5.677, 1.248, 13.422], [6.095, 4.151, 5.821], [9.259, 5.254, 13.683], [1.507, 3.139, 6.206], [9.418, 0.23, 6.038], [1.386, 7.639, 9.917], [2.141, 4.634, 5.967], [0.182, 6.115, 6.03], [6.054, 3.381, 10.281], [10.441, 2.784, 5.874], [6.279, 2.517, 6.011], [1.749, 6.162, 6.36], [7.219, 9.412, 6.889], [8.988, 1.961, 7.96], [4.694, 0.16, 12.587], [3.596, 7.045, 15.713], [2.459, 2.173, 5.31], [8.832, 9.543, 6.99], [7.647, 5.074, 11.687], [4.583, 8.419, 11.127], [3.217, 8.589, 13.425], [2.811, 5.847, 13.633], [9.32, 8.074, 6.594], [2.61, 7.685, 8.679], [4.846, 8.746, 6.35], [6.202, 2.205, 7.61], [6.778, 5.261, 6.811], [8.308, 6.11, 14.771], [9.443, 6.507, 6.966], [0.511, 0.889, 9.813], [9.292, 3.171, 12.05], [1.699, 2.822, 7.801], [9.465, 6.393, 8.597], [7.808, 2.2, 5.559], [2.683, 7.257, 14.355], [5.905, 6.204, 10.487], [3.26, 8.761, 6.127], [10.237, 5.552, 11.075], [5.09, 1.649, 5.294], [9.194, 1.832, 6.336], [2.923, 1.733, 9.929], [3.738, 9.439, 12.1], [9.324, 9.931, 8.489], [9.348, 8.003, 10.756], [3.969, 6.852, 8.993], [2.619, 8.9, 7.605], [6.53, 4.688, 8.311], [2.489, 10.036, 11.243], [6.142, 4.752, 11.221], [3.077, 2.262, 8.437], [6.088, 8.315, 7.257], [6.265, 6.781, 6.766], [10.229, 6.952, 10.02], [6.894, 1.827, 12.454], [3.602, 1.123, 5.78], [6.373, 0.285, 14.534], [8.343, 5.433, 6.466], [1.749, 6.509, 7.967], [1.52, 1.801, 12.212], [8.798, 7.655, 14.563], [5.746, 3.326, 8.688], [9.494, 0.897, 9.196], [5.142, 7.456, 9.936], [5.972, 8.356, 8.889], [3.092, 10.142, 5.277], [4.138, 3.494, 8.538], [7.0, 2.54, 19.964], [0.506, 7.943, 21.7], [0.555, 9.694, 23.654], [9.408, 0.574, 18.855], [1.92, 9.693, 22.18], [7.333, 4.368, 18.159], [4.045, 7.378, 18.54], [7.169, 2.686, 22.198], [0.667, 7.787, 19.464], [5.758, 0.941, 21.71], [8.088, 6.256, 18.341], [4.444, 2.71, 19.835], [9.761, 4.437, 23.29], [7.016, 0.766, 17.791], [8.613, 9.69, 23.72], [0.613, 4.486, 19.611], [1.714, 1.576, 17.748], [8.281, 4.436, 21.911], [3.477, 4.147, 16.29], [7.169, 6.187, 22.198], [3.356, 9.691, 23.714], [8.615, 6.19, 23.72], [1.92, 2.692, 22.177], [6.865, 7.947, 18.007], [5.482, 8.116, 19.597], [4.841, 2.434, 14.086], [6.786, 5.665, 14.819], [7.172, 9.688, 22.193], [4.302, 4.833, 18.549], [1.275, 7.352, 17.556], [5.799, 2.686, 23.67], [5.754, 4.436, 21.712], [1.919, 6.193, 22.179], [3.035, 7.943, 21.896], [4.519, 9.824, 19.551], [8.284, 7.938, 21.906], [9.759, 7.939, 23.29], [5.806, 4.261, 19.639], [1.343, 9.657, 19.87], [5.755, 7.932, 21.711], [8.614, 2.686, 23.723], [9.761, 0.94, 23.288], [5.8, 6.184, 23.67], [5.467, 1.028, 19.376], [0.504, 4.441, 21.698], [8.284, 2.441, 18.184], [7.088, 9.643, 20.038], [9.452, 8.065, 18.337], [0.556, 2.692, 23.655], [3.234, 2.961, 18.045], [9.235, 9.65, 16.36], [4.502, 4.44, 23.292], [5.799, 9.688, 23.661], [3.049, 6.067, 17.435], [1.766, 6.231, 20.087], [3.038, 0.94, 21.894], [9.902, 2.969, 19.175], [4.503, 7.939, 23.292], [6.729, 6.193, 19.99], [9.671, 5.928, 19.493], [0.756, 1.115, 19.392], [3.034, 4.445, 21.896], [0.555, 6.19, 23.656], [8.134, 9.658, 18.304], [0.509, 0.946, 21.698], [4.504, 0.939, 23.29], [1.635, 4.589, 17.941], [4.515, 1.522, 17.649], [8.286, 0.939, 21.903], [10.157, 7.877, 16.166], [3.357, 2.691, 23.706], [3.357, 6.193, 23.711], [4.744, 4.664, 14.462], [0.25, 9.108, 12.596], [1.814, 2.782, 20.069], [9.022, 6.064, 16.382], [4.646, 9.546, 16.398], [7.324, 8.699, 12.234], [0.546, 3.948, 15.388], [2.451, 4.502, 11.206], [2.446, 1.214, 14.657], [9.131, 0.775, 13.156], [1.182, 7.761, 14.854], [8.336, 0.74, 15.165], [5.06, 4.641, 12.353], [8.815, 2.457, 16.322]]}, "structure_after_r2SCAN": {"cell_angstrom": [10.5, 10.5, 29.0], "elements": "O Si Si O O Si Si O O Si O O O O O O Si Si O O O O O Si O O O O O Si O O Si Si Si O O O O O Si O Si O O Si O Si O O O O O O Si Si Si O Si O Si O O O O O Si Si Si O O O O O O O Hf O O Hf Hf O Hf O Hf O O Hf O O O Hf O O Hf O Hf O O Hf O O O O Hf O O O Hf Hf O O O Hf O Hf O Hf O O O Hf O Hf O Hf O O O Hf O O Hf O O Hf O Hf O O O Hf O O Y Rb O O Rb Rb Rb Rb Rb O O Y O O", "tags": "01110110100100100000110011110000010110001101001101000110001101001101100012212112121121211212222111121122221221122221211121122112121112212211212211111111111111", "positions_angstrom": [[3.617, 1.126, 7.41], [1.815, 1.039, 10.879], [8.591, 1.75, 11.944], [8.516, 1.13, 10.435], [2.63, 7.328, 5.584], [9.309, 4.767, 11.934], [5.803, 1.294, 13.333], [6.095, 4.151, 5.821], [9.467, 5.217, 13.52], [1.507, 3.139, 6.206], [9.418, 0.23, 6.038], [1.405, 7.678, 9.899], [2.141, 4.634, 5.967], [0.182, 6.115, 6.03], [6.128, 3.342, 10.253], [10.441, 2.784, 5.874], [6.279, 2.517, 6.011], [1.749, 6.162, 6.36], [7.219, 9.412, 6.889], [8.988, 1.961, 7.96], [4.851, 0.247, 12.416], [3.907, 7.048, 15.522], [2.459, 2.173, 5.31], [8.832, 9.543, 6.99], [7.797, 5.065, 11.534], [4.66, 8.418, 11.094], [3.464, 8.683, 13.376], [3.032, 5.891, 13.459], [9.32, 8.074, 6.594], [2.61, 7.685, 8.679], [4.846, 8.746, 6.35], [6.202, 2.205, 7.61], [6.778, 5.261, 6.811], [8.588, 6.101, 14.623], [9.443, 6.507, 6.966], [0.523, 0.877, 9.833], [9.439, 3.15, 11.882], [1.699, 2.822, 7.801], [9.465, 6.393, 8.597], [7.808, 2.2, 5.559], [2.96, 7.29, 14.198], [5.972, 6.195, 10.426], [3.26, 8.761, 6.127], [10.387, 5.52, 10.947], [5.09, 1.649, 5.294], [9.194, 1.832, 6.336], [2.933, 1.766, 9.934], [3.879, 9.515, 12.013], [9.324, 9.931, 8.489], [9.371, 7.946, 10.76], [3.969, 6.852, 8.993], [2.619, 8.9, 7.605], [6.53, 4.688, 8.311], [2.584, 10.063, 11.198], [6.276, 4.745, 11.131], [3.077, 2.262, 8.437], [6.088, 8.315, 7.257], [6.265, 6.781, 6.766], [10.274, 6.945, 9.983], [7.041, 1.952, 12.451], [3.602, 1.123, 5.78], [6.508, 0.296, 14.402], [8.343, 5.433, 6.466], [1.749, 6.509, 7.967], [1.573, 1.783, 12.227], [9.063, 7.645, 14.399], [5.746, 3.326, 8.688], [9.512, 0.896, 9.176], [5.169, 7.433, 9.913], [5.972, 8.356, 8.889], [3.092, 10.142, 5.277], [4.138, 3.494, 8.538], [7.469, 2.556, 19.699], [1.002, 7.965, 21.416], [1.05, 9.716, 23.371], [9.855, 0.587, 18.572], [2.416, 9.715, 21.896], [7.764, 4.386, 17.916], [4.492, 7.396, 18.301], [7.665, 2.708, 21.915], [1.093, 7.806, 19.195], [6.254, 0.963, 21.426], [8.506, 6.28, 18.115], [4.914, 2.698, 19.63], [10.257, 4.459, 23.007], [7.471, 0.814, 17.48], [9.109, 9.712, 23.437], [1.02, 4.508, 19.343], [2.16, 1.543, 17.502], [8.776, 4.458, 21.628], [3.893, 4.224, 16.179], [7.665, 6.209, 21.914], [3.852, 9.713, 23.431], [9.111, 6.212, 23.436], [2.416, 2.714, 21.894], [7.299, 7.974, 17.745], [5.933, 8.138, 19.326], [4.945, 2.452, 14.009], [7.06, 5.687, 14.707], [7.668, 9.71, 21.91], [4.646, 4.855, 18.446], [1.666, 7.372, 17.309], [6.295, 2.708, 23.387], [6.249, 4.458, 21.428], [2.415, 6.215, 21.896], [3.531, 7.965, 21.612], [4.984, 9.851, 19.274], [8.779, 7.96, 21.623], [10.255, 7.961, 23.006], [6.238, 4.274, 19.377], [1.784, 9.674, 19.598], [6.251, 7.954, 21.428], [9.11, 2.708, 23.44], [10.257, 0.962, 23.005], [6.296, 6.207, 23.387], [5.946, 1.044, 19.114], [0.999, 4.464, 21.415], [8.743, 2.475, 17.934], [7.544, 9.696, 19.766], [9.862, 8.093, 18.082], [1.052, 2.714, 23.372], [3.653, 2.968, 17.875], [9.57, 9.691, 16.082], [4.998, 4.462, 23.009], [6.294, 9.711, 23.378], [3.414, 6.072, 17.266], [2.224, 6.249, 19.786], [3.533, 0.962, 21.61], [10.346, 2.961, 18.964], [4.998, 7.961, 23.009], [7.167, 6.214, 19.731], [10.098, 5.966, 19.258], [1.191, 1.126, 19.135], [3.529, 4.467, 21.613], [1.051, 6.212, 23.373], [8.566, 9.694, 18.023], [1.004, 0.968, 21.415], [4.999, 0.961, 23.007], [1.976, 4.588, 17.659], [4.969, 1.58, 17.419], [8.782, 0.961, 21.62], [10.464, 7.895, 15.947], [3.852, 2.714, 23.423], [3.852, 6.215, 23.428], [5.016, 4.705, 14.354], [0.354, 9.098, 12.478], [2.287, 2.815, 19.776], [9.378, 6.039, 16.176], [4.862, 9.539, 16.266], [7.377, 8.67, 12.224], [0.967, 3.984, 15.012], [2.61, 4.51, 11.11], [2.601, 1.06, 14.598], [9.25, 0.757, 13.024], [1.458, 7.782, 14.663], [8.491, 0.794, 15.024], [5.222, 4.639, 12.277], [9.234, 2.506, 16.07]]}, "run_times": ["melt and quench of 2 cells with the learned potential PET-MAD, 64 runs (158 atoms): 3,027 to 5,849 s each on 4 vCPUs (AMD EPYC).", "r²SCAN relaxation, 123 runs (158 atoms): 144 to 1,060 s each on 16 vCPUs (AMD EPYC, Intel Xeon).", "HSE06 single point, 4 runs (158 atoms): 428 to 952 s each on 16 vCPUs (AMD EPYC, Intel Xeon)."]}